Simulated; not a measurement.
{"formula": "Zr4Pt", "space_group": "I4/mmm", "property": "Bader charges", "method": {"name": "r²SCAN, with Bader's analysis of an all-electron density by linearised augmented plane waves (LAPW), on the structure that was relaxed by PAW", "program": "The DFT code, after a first analysis in the DFT code", "known_error": "LAPW is used since a first analysis by PAW showed a very flat density between the atoms. There a small change of the density can create, remove or multiply the electrons outside the atoms, and the DFT code warns that even a small error or strain can change an atom's charge by over 1 e. We give no figure for LAPW's own error, and these values are for one functional, one volume and one k-mesh, and for its default basis. A larger basis can still change or remove a faint maximum."}, "notes": ["Sites are numbered by element in the order of the structure's list, and are given only where an element's atoms differ by 0.05 e or more.", "A Bader charge is not an oxidation state: in a salt it's usually smaller, and in an alloy it also counts how the atoms share the space.", "Our own script averages the atoms' charges, and gives any maximum of the density on a bond between two like atoms of a non-metal or metalloid to those atoms.", "Electrons between the atoms, as in an electride, count as an atom's unless the density has a maximum there.", "The values leave out spin–orbit coupling.", "The remaining notes are on the crystal's structure and ground state.", "Another structure of this formula, one from Alexandria in space group I4/m, lies 6 meV per atom below the crystal."], "values": {"mean_charges_e": {"Zr": 0.52, "Pt": -1.89}, "charges_of_unlike_sites_e": {"Zr1": 0.14, "Zr2": 0.9}, "mean_basin_volumes_Å3": {"Zr": 20.0, "Pt": 25.2}, "electrons_outside_the_atoms_per_formula_unit": 0.18}, "structure": {"cell": {"a": 3.341, "c": 19.04}, "sites": [["Zr", "4e", 0, 0, 0.1941], ["Zr", "4e", 0, 0, 0.4136], ["Pt", "2a", 0, 0, 0]], "relaxed_in": "r²SCAN", "starting_structure": "a guess, made by putting other elements into another crystal's structure, and relaxing or resizing it with learned potentials"}, "ground_state": {"method": "r²SCAN", "program": "dft", "energy_above_hull_meV_per_atom": 71, "magnetic_order": "none"}, "notes_on_the_results": {"notes": ["The density has maxima away from the nuclei, whose 0.18 electrons per formula unit belong to no atom.", "Those maxima are faint: on the way to a nearby nucleus the density falls by at most 0.16%. The charges of a formula unit's atoms add up to the electrons outside the atoms, and so depend on them too.", "No other run in this record confirms LAPW's figures."]}, "run_times": {"this_property": ["r²SCAN single point with Bader charges (5 atoms, 1,125 k-points): 40 s on 4 vCPUs (Intel Xeon).", "r²SCAN all-electron LAPW single point with Bader charges (5 atoms, 1,125 k-points): 2.5 min on 4 vCPUs (Intel Xeon).", "Together these used 13 vCPU-minutes."]}}